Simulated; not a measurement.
{"formula": "MgCuP", "space_group": "Pnma", "property": "pair of antisites", "of": {"defect": "Cu and Mg on each other's sites", "charge": 0}, "method": {"name": "r²SCAN supercell, relaxed in a fixed cell", "program": "dft", "known_error": "It wasn't checked against measurement; in our tests larger cells changed it by up to 0.52 eV, and may change it by more where the two atoms aren't neighbours or leave their sites."}, "notes": ["Two nearby atoms of unlike elements, from among Cu and Mg, were exchanged in a supercell of 72 atoms that repeats every 10.3 Å, and all atoms were relaxed in the fixed cell.", "Only the neutral defect was calculated, though in a crystal with a gap a charged one may cost less."], "caution": "The crystal's structure or ground state is in some doubt; see the notes after the results.", "structure": {"cell": {"a": 6.494, "b": 3.824, "c": 7.089}, "sites": [["Mg", "4c", 0.0311, 0.25, 0.1802], ["Cu", "4c", 0.1253, 0.25, 0.5615], ["P", "4c", 0.2537, 0.25, 0.8785]], "relaxed_in": "r²SCAN", "starting_structure": "a calculated one from the Materials Project"}, "values": {"energy_to_exchange_two_nearby_atoms_eV": 1.22}, "ground_state": {"method": "r²SCAN", "program": "dft", "energy_above_hull_meV_per_atom": 0, "magnetic_order": "none"}, "notes_on_the_results": {"notes": ["The cheapest pair is Cu–Mg (2.77 Å), whose exchange takes 1.22 eV.", "The mean distance to the atoms that were nearest to each site goes from 2.51 to 2.55 Å with Mg on Cu's site (2 Cu and 4 P, which end at 2.44 to 2.67 Å) and from 2.74 to 2.97 Å with Cu on Mg's site (1 Mg, 2 Cu and 5 P, which end at 2.33 to 3.45 Å). Those atoms are each site's nearest before the swap, and needn't be so afterwards. The distances that shorten by 0.4 Å or more, to under 3.6 Å, are 1 Cu–Cu from 3.14 to 2.51 Å, 2 Cu–Mg from 3.22 to 2.71 Å and 1 Cu–P from 4.35 to 3.56 Å. One Cu atom moves by 0.8 Å.", "The crystal's gap in r²SCAN is 0.21 eV, and the swap leaves no level deep in it, and no free electrons or holes.", "A learned potential (PET-OMat) gave DFT its first guesses, and found no other low minimum by pushing the atoms around this pair, leaving aside any in which it goes back. Also relaxed: Cu–Mg (2.84 Å), 0.02 eV higher; Cu–Mg (3.06 Å), 0.15 eV higher; Cu–Mg (3.14 Å), 0.17 eV higher.", "The remaining notes are on the crystal's structure and ground state.", "In r²SCAN, a gap as narrow as this crystal's is often half the real one, or less."]}, "run_times": {"this_property": ["The learned potential PET-OMat, relaxations of a supercell with an antisite pair (72 atoms, 4 defect positions): 41 s on 16 vCPUs (Intel Xeon).", "r²SCAN relaxation in a fixed cell, 7 runs (72 atoms, 12 k-points, 4 steps): 31 to 52 s each on 16 vCPUs (AMD EPYC), summing to 5.0 min.", "r²SCAN single point, 16 runs: from 13 s (12 atoms, 270 k-points) to 1.7 min (72 atoms, 45 k-points) on 16 vCPUs (AMD EPYC), summing to 20 min.", "r²SCAN single point (12 atoms, 72 k-points): 8 s on 4 vCPUs (AMD EPYC).", "Together these used 6.8 vCPU-hours.", "Its runs, timed or not, include those on the perfect crystal."]}}